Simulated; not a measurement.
{"material": "K(110) on AlN(10−10) (wurtzite structure)", "family": "metal films on covalent crystals", "design": {"metal": "K(110)", "substrate": "AlN(10-10)"}, "interface": "K(110) on AlN(10−10) (wurtzite structure)", "metal_structure": "bcc", "model": "A clean film on a clean face, at 0 K. It is strained to a common cell with at least six of its atoms to a layer, and never to a smaller one or a multiple of that, even where the two lattices match, so it usually meets the face at many different sites. The work of adhesion is the work to part them, or twice the metal's surface energy if that is less. The contact angle follows from it by the Young–Dupré equation.", "method": "r²SCAN+rVV10 with PAW at 450 eV, in the DFT code. The learned potential PET-MAD searched for the face's reconstruction and the film's placing, and DFT relaxed the lowest that it found, with the ceramic's lower half held and the film's outer layers rigid. There is no dipole correction. Each material's crystal and surface energy, and an insulator's band edges, were calculated once beforehand, and aren't among this design's timed runs.", "check_against_measurements": {"summary": "This method failed its check. The work of adhesion was compared with published wetting, mostly read at second hand. Nearly all is of liquid drops, whose works were divided by 0.78, the median ratio of the liquids' measured tensions to the calculated surface energies. On 27 pairs, changes were 0.65 J/m² off, where 0.45 was allowed and predicting none gives 0.61, and the values were 0.7 J/m² too high on average, perhaps because the measured faces were oxidised. Changes of metal on one crystal were 0.44 off, against 0.70, and changes of crystal 0.92, against 0.36. The angle was not scored, and the height and the barrier are unchecked. Only six of the listed crystals were compared, and no film of Sb, Bi or a compound.", "properties": {}}, "known_limit": "The work to part is the strained film's, while the metal's surface energy is the unstrained one. The contact angle, the cap on the work of adhesion and any interface energy therefore mix the two, and may be biased where the strain changes the film's area by over 5%, as it does in this cell. The size of that bias wasn't calculated.", "caution": "Some of these results are doubtful; see the notes after them.", "work_of_adhesion_J_per_m2": 0.26, "work_to_part_J_per_m2": 0.86, "work_to_part_before_sides_relax_J_per_m2": 1.17, "work_to_part_by_PET_MAD_J_per_m2": 0.69, "given_back_as_sides_relax_J_per_m2": {"film": 0.19, "ceramic": 0.12}, "contact_angle_degrees": 0, "metal_surface_energy_J_per_m2": 0.13, "ceramic_surface_energy_mean_of_both_faces_J_per_m2": 2.61, "first_layer_above_highest_ceramic_atom_angstrom": 2.41, "first_layer_to_nearest_ceramic_atom": {"K–Al": {"least_angstrom": 3.2, "mean_angstrom": 3.31, "film_atoms": 6, "film_atoms_near_the_least": 6, "near_means_within_angstrom": 0.35}, "K–N": {"least_angstrom": 2.68, "mean_angstrom": 2.74, "film_atoms": 6, "film_atoms_near_the_least": 6, "near_means_within_angstrom": 0.35}}, "in_the_top_angstrom_of_a_cell_of_the_bare_face": "2 N and 2 Al", "area_angstrom2": 108.0, "film_principal_strains": [-0.0343, -0.062], "angle_as_laid_between_film_shortest_in_plane_bond_and_face_shortest_repeat_degrees": 34.5, "k_mesh": [5, 1, 1], "electron_barrier_with_HSE06_edges_eV": 2.34, "ceramic_HSE06_gap_on_its_mesh_eV": 5.63, "barrier_range_over_the_middle_atoms_eV": 0.43, "barrier_definition": "The bulk's HSE06 conduction edge, lined up on the electrostatic potential at the slab's middle atoms, less the slab's r²SCAN+rVV10 Fermi level. The range is the span of those atoms' line-ups. That span is between single sites of a thin, relaxed slab, and isn't the mean's error. In 173 test designs the innermost atoms alone moved the mean by at most about 0.25 eV.", "bulk_HSE06_and_r2SCAN_edges_seconds_on_16_CPUs": 20, "structure_relaxed_by_PET_MAD": {"cell_angstrom": [[0.0, 4.973, 0.0], [-21.721, 0.0, 0.0], [0.0, 0.0, 34.125]], "elements": ["Al", "Al", "Al", "Al", "Al", "Al", "Al", "N", "N", "N", "N", "N", "N", "N", "Al", "Al", "Al", "Al", "Al", "Al", "Al", "N", "N", "N", "N", "N", "N", "N", "Al", "Al", "Al", "Al", "Al", "Al", "Al", "N", "N", "N", "N", "N", "N", "N", "Al", "Al", "Al", "Al", "Al", "Al", "Al", "N", "N", "N", "N", "N", "N", "N", "Al", "Al", "Al", "Al", "Al", "Al", "Al", "N", "N", "N", "N", "N", "N", "N", "Al", "Al", "Al", "Al", "Al", "Al", "Al", "N", "N", "N", "N", "N", "N", "N", "Al", "Al", "Al", "Al", "Al", "Al", "Al", "N", "N", "N", "N", "N", "N", "N", "Al", "Al", "Al", "Al", "Al", "Al", "Al", "N", "N", "N", "N", "N", "N", "N", "K", "K", "K", "K", "K", "K", "K", "K", "K", "K", "K", "K", "K", "K", "K", "K", "K", "K", "K", "K", "K", "K", "K", "K"], "positions_angstrom": [[-18.617, 0.126, 5.695], [-15.514, 0.126, 5.695], [-12.412, 0.126, 5.695], [-9.308, 0.126, 5.695], [-6.206, 0.126, 5.695], [-3.103, 0.126, 5.695], [-21.72, 0.126, 5.695], [-18.618, 1.876, 5.5], [-15.515, 1.876, 5.5], [-12.412, 1.876, 5.5], [-9.309, 1.876, 5.5], [-6.206, 1.876, 5.5], [-3.103, 1.876, 5.5], [0.0, 1.876, 5.5], [-17.066, 2.459, 6.265], [-13.963, 2.459, 6.265], [-10.86, 2.459, 6.265], [-7.757, 2.459, 6.265], [-4.654, 2.459, 6.265], [-1.551, 2.459, 6.265], [-20.169, 2.459, 6.265], [-17.066, 4.358, 6.333], [-13.963, 4.358, 6.333], [-10.86, 4.358, 6.333], [-7.757, 4.358, 6.333], [-4.654, 4.358, 6.333], [-1.551, 4.358, 6.333], [-20.169, 4.358, 6.333], [-17.066, 0.015, 8.169], [-13.963, 0.015, 8.169], [-10.86, 0.015, 8.169], [-7.757, 0.015, 8.169], [-4.654, 0.015, 8.169], [-1.551, 0.015, 8.169], [-20.169, 0.015, 8.169], [-17.066, 1.901, 8.143], [-13.963, 1.901, 8.143], [-10.86, 1.901, 8.143], [-7.757, 1.901, 8.143], [-4.654, 1.901, 8.143], [-1.552, 1.901, 8.143], [-20.169, 1.901, 8.143], [-18.618, 2.483, 9.022], [-15.515, 2.483, 9.022], [-12.412, 2.483, 9.022], [-9.309, 2.483, 9.022], [-6.206, 2.483, 9.022], [-3.103, 2.483, 9.022], [0.0, 2.483, 9.022], [-18.618, 4.38, 9.022], [-15.515, 4.38, 9.022], [-12.412, 4.38, 9.022], [-9.309, 4.38, 9.022], [-6.206, 4.38, 9.022], [-3.103, 4.38, 9.022], [0.0, 4.38, 9.022], [-18.625, 4.969, 10.823], [-15.514, 4.968, 10.825], [-12.404, 4.97, 10.821], [-9.298, 4.97, 10.821], [-6.204, 4.97, 10.825], [-3.106, 4.97, 10.825], [-0.012, 4.97, 10.821], [-18.625, 1.896, 10.842], [-15.513, 1.895, 10.843], [-12.403, 1.896, 10.841], [-9.3, 1.894, 10.835], [-6.203, 1.895, 10.836], [-3.105, 1.895, 10.837], [-0.009, 1.894, 10.836], [-17.072, 2.505, 11.656], [-13.953, 2.505, 11.658], [-10.841, 2.501, 11.674], [-7.75, 2.498, 11.691], [-4.654, 2.496, 11.692], [-1.56, 2.5, 11.691], [-20.189, 2.502, 11.672], [-17.068, 4.394, 11.742], [-13.96, 4.394, 11.74], [-10.855, 4.391, 11.732], [-7.755, 4.391, 11.738], [-4.654, 4.389, 11.738], [-1.555, 4.392, 11.74], [-20.176, 4.391, 11.733], [-17.073, 4.985, 13.578], [-13.954, 4.983, 13.572], [-10.839, 4.975, 13.549], [-7.751, 4.974, 13.558], [-4.655, 4.968, 13.554], [-1.561, 4.977, 13.562], [-20.193, 4.978, 13.552], [-17.07, 1.906, 13.528], [-13.956, 1.905, 13.53], [-10.847, 1.902, 13.533], [-7.754, 1.903, 13.533], [-4.652, 1.899, 13.544], [-1.553, 1.906, 13.535], [-20.181, 1.904, 13.535], [-18.629, 2.658, 14.12], [-15.514, 2.654, 14.104], [-12.398, 2.648, 14.145], [-9.296, 2.602, 14.285], [-6.206, 2.598, 14.278], [-3.103, 2.6, 14.282], [-21.732, 2.612, 14.274], [-18.63, 4.415, 14.412], [-15.514, 4.405, 14.413], [-12.404, 4.412, 14.418], [-9.308, 4.409, 14.446], [-6.206, 4.406, 14.454], [-3.105, 4.408, 14.456], [-0.003, 4.413, 14.448], [-15.3, 4.674, 17.093], [-11.226, 4.974, 16.769], [-23.125, 4.726, 16.771], [-19.636, 5.093, 16.811], [-29.582, 4.73, 16.748], [-26.368, 4.962, 16.684], [-15.292, 6.628, 21.05], [-11.794, 4.126, 21.093], [-22.516, 6.704, 20.837], [-18.835, 3.861, 20.877], [-29.893, 6.756, 20.757], [-26.203, 4.182, 21.081], [-15.397, 4.087, 24.876], [-11.777, 6.573, 24.876], [-22.637, 4.087, 24.876], [-19.017, 6.573, 24.876], [-29.878, 4.087, 24.876], [-26.257, 6.573, 24.876], [-15.397, 6.573, 28.625], [-11.777, 4.087, 28.625], [-22.637, 6.573, 28.625], [-19.017, 4.087, 28.625], [-29.878, 6.573, 28.625], [-26.257, 4.087, 28.625]]}, "structure_relaxed_by_DFT": {"cell_angstrom": [[0.0, 4.973, 0.0], [-21.721, 0.0, 0.0], [0.0, 0.0, 34.125]], "elements": ["Al", "Al", "Al", "Al", "Al", "Al", "Al", "N", "N", "N", "N", "N", "N", "N", "Al", "Al", "Al", "Al", "Al", "Al", "Al", "N", "N", "N", "N", "N", "N", "N", "Al", "Al", "Al", "Al", "Al", "Al", "Al", "N", "N", "N", "N", "N", "N", "N", "Al", "Al", "Al", "Al", "Al", "Al", "Al", "N", "N", "N", "N", "N", "N", "N", "Al", "Al", "Al", "Al", "Al", "Al", "Al", "N", "N", "N", "N", "N", "N", "N", "Al", "Al", "Al", "Al", "Al", "Al", "Al", "N", "N", "N", "N", "N", "N", "N", "Al", "Al", "Al", "Al", "Al", "Al", "Al", "N", "N", "N", "N", "N", "N", "N", "Al", "Al", "Al", "Al", "Al", "Al", "Al", "N", "N", "N", "N", "N", "N", "N", "K", "K", "K", "K", "K", "K", "K", "K", "K", "K", "K", "K", "K", "K", "K", "K", "K", "K", "K", "K", "K", "K", "K", "K"], "positions_angstrom": [[-18.617, 0.126, 5.695], [-15.514, 0.126, 5.695], [-12.412, 0.126, 5.695], [-9.308, 0.126, 5.695], [-6.206, 0.126, 5.695], [-3.103, 0.126, 5.695], [-21.72, 0.126, 5.695], [-18.618, 1.876, 5.5], [-15.515, 1.876, 5.5], [-12.412, 1.876, 5.5], [-9.309, 1.876, 5.5], [-6.206, 1.876, 5.5], [-3.103, 1.876, 5.5], [0.0, 1.876, 5.5], [-17.066, 2.459, 6.265], [-13.963, 2.459, 6.265], [-10.86, 2.459, 6.265], [-7.757, 2.459, 6.265], [-4.654, 2.459, 6.265], [-1.551, 2.459, 6.265], [-20.169, 2.459, 6.265], [-17.066, 4.358, 6.333], [-13.963, 4.358, 6.333], [-10.86, 4.358, 6.333], [-7.757, 4.358, 6.333], [-4.654, 4.358, 6.333], [-1.551, 4.358, 6.333], [-20.169, 4.358, 6.333], [-17.066, 0.015, 8.169], [-13.963, 0.015, 8.169], [-10.86, 0.015, 8.169], [-7.757, 0.015, 8.169], [-4.654, 0.015, 8.169], [-1.551, 0.015, 8.169], [-20.169, 0.015, 8.169], [-17.066, 1.901, 8.143], [-13.963, 1.901, 8.143], [-10.86, 1.901, 8.143], [-7.757, 1.901, 8.143], [-4.654, 1.901, 8.143], [-1.552, 1.901, 8.143], [-20.169, 1.901, 8.143], [-18.618, 2.483, 9.022], [-15.515, 2.483, 9.022], [-12.412, 2.483, 9.022], [-9.309, 2.483, 9.022], [-6.206, 2.483, 9.022], [-3.103, 2.483, 9.022], [0.0, 2.483, 9.022], [-18.618, 4.38, 9.022], [-15.515, 4.38, 9.022], [-12.412, 4.38, 9.022], [-9.309, 4.38, 9.022], [-6.206, 4.38, 9.022], [-3.103, 4.38, 9.022], [0.0, 4.38, 9.022], [-18.62, 4.968, 10.835], [-15.515, 4.967, 10.836], [-12.41, 4.968, 10.834], [-9.304, 4.97, 10.833], [-6.206, 4.97, 10.836], [-3.107, 4.97, 10.835], [-0.008, 4.969, 10.833], [-18.623, 1.895, 10.824], [-15.515, 1.894, 10.823], [-12.407, 1.894, 10.823], [-9.304, 1.895, 10.824], [-6.206, 1.896, 10.826], [-3.106, 1.896, 10.826], [-0.008, 1.894, 10.824], [-17.069, 2.492, 11.688], [-13.96, 2.491, 11.689], [-10.853, 2.49, 11.697], [-7.755, 2.491, 11.707], [-4.656, 2.489, 11.708], [-1.558, 2.49, 11.706], [-20.18, 2.49, 11.692], [-17.07, 4.382, 11.71], [-13.961, 4.381, 11.709], [-10.854, 4.38, 11.706], [-7.756, 4.382, 11.716], [-4.656, 4.381, 11.718], [-1.557, 4.382, 11.716], [-20.178, 4.38, 11.705], [-17.072, 4.942, 13.566], [-13.957, 4.941, 13.562], [-10.851, 4.94, 13.546], [-7.758, 4.946, 13.557], [-4.658, 4.942, 13.556], [-1.558, 4.946, 13.558], [-20.187, 4.941, 13.546], [-17.07, 1.871, 13.506], [-13.961, 1.869, 13.502], [-10.859, 1.87, 13.514], [-7.759, 1.878, 13.519], [-4.657, 1.877, 13.522], [-1.556, 1.876, 13.52], [-20.176, 1.87, 13.51], [-18.624, 2.574, 14.235], [-15.513, 2.564, 14.234], [-12.412, 2.564, 14.259], [-9.314, 2.551, 14.313], [-6.21, 2.552, 14.323], [-3.104, 2.553, 14.318], [-21.721, 2.553, 14.306], [-18.631, 4.364, 14.363], [-15.515, 4.356, 14.36], [-12.404, 4.361, 14.368], [-9.311, 4.366, 14.402], [-6.209, 4.373, 14.417], [-3.106, 4.372, 14.418], [-0.004, 4.364, 14.394], [-15.333, 4.736, 17.006], [-11.35, 4.862, 16.808], [-23.051, 4.62, 16.792], [-19.522, 4.917, 16.848], [-29.64, 4.627, 16.773], [-26.365, 4.848, 16.75], [-15.314, 6.658, 20.902], [-11.713, 4.036, 21.018], [-22.568, 6.692, 20.7], [-18.924, 3.957, 20.983], [-29.808, 6.706, 20.68], [-26.193, 4.047, 21.04], [-15.393, 4.093, 24.867], [-11.773, 6.579, 24.867], [-22.634, 4.093, 24.867], [-19.014, 6.579, 24.867], [-29.874, 4.093, 24.867], [-26.254, 6.579, 24.867], [-15.393, 6.579, 28.615], [-11.773, 4.093, 28.615], [-22.634, 6.579, 28.615], [-19.014, 4.093, 28.615], [-29.874, 6.579, 28.615], [-26.254, 4.093, 28.615]]}, "work_of_adhesion_is_capped": "The calculated work to part is larger than the metal's own work of cohesion, so the work of adhesion is the latter. The work to part is the interface's, and a margin of under about 0.1 J/m² doesn't settle which would break first.", "notes_on_the_results": {"warnings": ["The first layer's atoms have moved sideways against one another by 1.2 Å in rms, so that layer has turned or rearranged under the rest of the film, and the results are for that structure. In PET-MAD this placing takes 0.69 J/m² to part, against a median of 0.69 for all 16."]}, "run_times": ["search of a film's placings with PET-MAD (136 atoms): 91 s on 16 vCPUs (AMD EPYC).", "r²SCAN+rVV10 relaxation of a slab, 5 runs (24 to 136 atoms): 42 to 466 s each on 16 vCPUs (Intel Xeon).", "r²SCAN+rVV10 levels of a slab (136 atoms): 58 s on 16 vCPUs (AMD EPYC)."]}